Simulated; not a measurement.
{"formula": "Cs2Gd6N2Te7", "space_group": "C2/m", "property": "dielectric response", "method": {"name": "r²SCAN+rVV10 finite displacements for the vibrations and the Born charges, by forces and Berry phases, and PBEsol perturbation theory for the electronic permittivity, at 0 K, in its magnetic order", "program": "dft", "known_error": "In our tests on magnetic insulators, nearly all with a U, PBEsol's electronic permittivity on its own structures was typically 17% above the measured one (17 crystals, whose mean errors ran from 5 to 40%), and in CrN, where it stood in as it does here, both permittivities were about 35% above those of one measured film."}, "notes": ["The indices and the reflectance, at normal incidence, hold well below the gap and above the vibrations, and the polarisability is by Clausius and Mossotti's relation. A single permittivity is a mean over directions, and the single index and the reflectance follow from the mean electronic permittivity. The principal indices are listed lowest first, and the birefringence is their spread.", "Tensors have x along a and y in the plane of a and b, and a Born tensor is that of the atom at its site's listed position, with a row for each direction of the field. An element's sites are numbered in the structure's order.", "The listed frequencies are harmonic, at Γ and transverse, with each degenerate set given once. Stability away from Γ wasn't calculated.", "The values leave out spin–orbit coupling.", "The remaining notes are on the crystal's structure and ground state.", "Without spin–orbit coupling, a narrow gap in r²SCAN+rVV10 of a compound of Sb, Te, Hg or Tl can be too wide as well as too narrow.", "With spin–orbit coupling a gap in r²SCAN+rVV10 is usually too narrow, so it needn't be nearer the real one than the gap without.", "r²SCAN+rVV10 can choose the wrong magnetic order, or give one to a crystal that really has none."], "caution": "Some of these results are doubtful; see the notes after them.", "structure": {"cell": {"a": 23.981, "b": 4.238, "c": 11.444, "beta": 103.71}, "sites": [["Cs", "4i", 0.0663, 0, 0.6974], ["Gd", "4i", 0.1648, 0, 0.391], ["Gd", "4i", 0.2158, 0, 0.13], ["Gd", "4i", 0.4098, 0, 0.8629], ["N", "4i", 0.1377, 0, 0.1956], ["Te", "2a", 0, 0, 0], ["Te", "4i", 0.2405, 0, 0.6623], ["Te", "4i", 0.3367, 0, 0.0584], ["Te", "4i", 0.4254, 0, 0.5952]], "relaxed_in": "r²SCAN+rVV10", "starting_structure": "a calculated one from the Open Quantum Materials Database"}, "values": {"static_permittivity": 16.7, "electronic_permittivity": 7.8, "ionic_permittivity": 8.86, "refractive_index": 2.79, "principal_refractive_indices": [2.617, 2.714, 3.03], "birefringence": 0.413, "reflectance_below_the_gap": 0.223, "electronic_polarisability_Å3_per_formula_unit": 93.6, "static_permittivity_tensor": [[12.1, 0, -0.6], [0, 24.9, 0], [-0.6, 0, 13.0]], "electronic_permittivity_tensor": [[6.85, 0, -0.03], [0, 9.18, 0], [-0.03, 0, 7.36]], "born_charges_e": [{"site": "Cs", "mean": 1.44, "tensor": [[1.68, 0, -0.01], [0, 1.05, 0], [0.01, 0, 1.6]]}, {"site": "Gd1", "mean": 3.4, "tensor": [[2.42, 0, 0.23], [0, 3.85, 0], [0.44, 0, 3.93]]}, {"site": "Gd2", "mean": 3.52, "tensor": [[3.16, 0, -0.99], [0, 3.95, 0], [-1.26, 0, 3.44]]}, {"site": "Gd3", "mean": 3.81, "tensor": [[3.42, 0, 0.56], [0, 4.91, 0], [0.66, 0, 3.11]]}, {"site": "N", "mean": -3.92, "tensor": [[-3.52, 0, 0.18], [0, -4.19, 0], [0.15, 0, -4.04]]}, {"site": "Te1", "mean": -2.55, "tensor": [[-2.36, 0, -1.1], [0, -3.5, 0], [-0.89, 0, -1.8]]}, {"site": "Te2", "mean": -2.53, "tensor": [[-1.56, 0, -0.08], [0, -3.15, 0], [-0.3, 0, -2.88]]}, {"site": "Te3", "mean": -2.25, "tensor": [[-2.19, 0, 0.45], [0, -2.23, 0], [0.55, 0, -2.33]]}, {"site": "Te4", "mean": -2.19, "tensor": [[-2.22, 0, 0.21], [0, -2.44, 0], [0.19, 0, -1.93]]}], "infrared_active_frequencies_cm-1": [37, 45, 50, 54, 57, 59, 67, 79, 87, 91, 93, 93, 108, 112, 114, 118, 122, 135, 152, 158, 182, 282, 481, 528], "permittivity_that_each_adds": [0.07, 0.04, 0.58, 0.13, 0.16, 0.31, 0.74, 0.26, 1.77, 0.25, 0.59, 0.01, 0.01, 0.5, 0.38, 0.02, 0.86, 0.63, 0.06, 0.06, 0.03, 0.9, 0.24, 0.26], "other_optical_frequencies_cm-1": [33, 38, 42, 43, 56, 62, 63, 72, 78, 88, 93, 103, 105, 106, 114, 114, 122, 124, 149, 157, 175, 287, 513, 544], "highest_polar_longitudinal_frequency_cm-1": 556}, "ground_state": {"method": "r²SCAN+rVV10", "program": "dft", "energy_above_hull_meV_per_atom": 0, "magnetic_order": "antiferromagnetic", "kind_of_order_is_decided_in_this_method": false}, "notes_on_the_results": {"notes": ["Perturbation theory here doesn't take r²SCAN with spin, so the electronic permittivity is PBEsol's, on the same structure. HSE06 gave no electronic permittivity. The response to a field didn't converge with the k-points of our usual mesh, and no finer one was run. So PBEsol stood in for HSE06. In our tests PBEsol+U's value was 8 to 34% above HSE06's in seven magnets, and 81% in one with a narrow gap, so it doesn't compare well with another crystal's in HSE06.", "Of the 8.86 that the ions add to the mean permittivity, 1.77 comes from the vibration at 87 cm⁻¹ (kinetic energy 85% Te and 14% Gd), 0.90 from that at 282 cm⁻¹ (98% N) and 0.86 from that at 122 cm⁻¹ (54% Te and 46% Gd). The lowest vibration that adds 0.1 or more is at 50 cm⁻¹ (80% Cs and 11% Te), and adds 0.58. The polar vibrations' mean frequency, weighted by what each adds and taken over inverse squares, is 87 cm⁻¹.", "The lowest optical vibration's kinetic energy is 53% Gd and 41% Te, and the highest one's 96% N.", "With so narrow a gap the electronic permittivity can be far off.", "The structure's symmetry forbids piezoelectricity.", "For comparison, the crystal was relaxed again and calculated wholly in PBEsol, without dispersion forces. Its volume there is 2.6% smaller. Its gap on the k-mesh is then 0.74 eV. That gives a mean electronic permittivity of 8.03 and a static one of 17.4, with the lowest vibration at 31 cm⁻¹. That relaxation, and any run in PBEsol with phonons or Berry phases, count in this record's times, but not in its values.", "A separate calculation in HSE06, on the structure that is given, and free to go on to a finer k-mesh, gave a mean electronic permittivity of 6.21.", "The remaining notes are on the crystal's structure and ground state.", "The magnetic order is undecided, since the lowest states are too close to rank with confidence.", "The gap depends on the order: in r²SCAN+rVV10 and on the same k-points, another state, with a net moment of 14.0 μB per formula unit, has a gap that is 0.11 eV narrower."]}, "run_times": {"this_property": ["r²SCAN+rVV10 finite-difference Γ-point phonons with their ground state (17 atoms, 60 k-points, spin-polarised): 33 min on 16 vCPUs (AMD EPYC).", "r²SCAN+rVV10 single point with Berry-phase polarisation, 35 runs (17 atoms, 324 k-points, spin-polarised): 2.6 to 7.9 min each on 16 vCPUs, summing to 2.5 h.", "HSE06 single point (17 atoms, 15 k-points, spin-polarised): 92 s on 16 vCPUs (AMD EPYC).", "HSE06 DFPT permittivity and Born charges with their ground state (17 atoms, 15 k-points, spin-polarised): 35 min on 32 vCPUs (AMD EPYC).", "PBEsol single point (17 atoms, 20 k-points, spin-polarised): 33 s on 4 vCPUs (AMD EPYC).", "PBEsol single point, 3 runs (17 atoms, spin-polarised): from 34 s (96 k-points) to 44 s (120 k-points) on 16 vCPUs (AMD EPYC), summing to 1.9 min.", "PBEsol single point with band energies, 4 runs (17 atoms, 96 k-points, spin-polarised): from 42 s (bands at 10 k-points) to 88 s (bands at 93 k-points) on 16 vCPUs (AMD EPYC), summing to 4.4 min.", "PBEsol DFPT permittivity and Born charges with their ground state (17 atoms, 60 k-points, 135-point k-mesh for the density and further k-points of its own for the field's response, spin-polarised): 8.1 min on 32 vCPUs (Intel Xeon).", "PBEsol relaxation (17 atoms, 40 k-points, spin-polarised, 5 steps): 36 s on 16 vCPUs (AMD EPYC).", "PBEsol DFPT Γ-point phonons, permittivity and Born charges with their ground state (17 atoms, 96 k-points, further k-points of its own for the field's response, spin-polarised): 27 min on 16 vCPUs (AMD EPYC).", "Together these used 81 vCPU-hours."]}}